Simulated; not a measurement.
{"formula": "CdS", "space_group": "P6_3mc", "property": "the gap and the moments in HISS, a hybrid with two range separations", "method": {"name": "a middle-range hybrid, starting from the crystal as relaxed in r²SCAN+rVV10", "program": "dft", "run_in": "HISS", "in_general": "HISS has exact exchange only at middle range (Lucero et al., 2012). Spin–orbit coupling and zero-point motion are left out. Allowing for those, in our tests it usually beat HSE06 in main-group semiconductors above 1.5 eV (tetrahedral ones mostly within 0.3), copper and silver halides, and wide-gap ionic crystals, though there it stays too narrow. Narrower gaps were too wide, and transition-metal oxides' by up to 3 eV. The DFT code gives the levels and the moments, and our own scripts find the band edges among them.", "caveats": ["The authors of HISS fitted its three parameters partly to the band gaps of a small set of solids, and this crystal may have been among them."]}, "notes": ["The DFT code calculated the crystal as relaxed in r²SCAN+rVV10, with no atom moved, in HISS, which has exact exchange only at middle range, on PBE: at most 36%, where two electrons are 0.8 Å apart, and none where they meet or are far apart."], "structure": {"cell": {"a": 4.146, "c": 6.731}, "sites": [["Cd", "2b", "1/3", "2/3", 0], ["S", "2b", "1/3", "2/3", 0.3773]], "relaxed_in": "r²SCAN+rVV10", "starting_structure": "a measured one from the Crystallography Open Database"}, "values": {"band_gap_by_HISS_in_eV": 2.7, "excess_of_the_least_direct_gap_over_the_band_gap_by_HISS_in_eV": 0}, "notes_on_the_results": {"notes": ["Band gap (HISS): 2.70 eV, direct, at Γ. r²SCAN+rVV10's own gap is 1.61 eV, and direct."]}, "run_times": {"this_calculation": ["HISS single point (4 atoms, 144 k-points): 23 s on 16 vCPUs (Intel Xeon)."]}}